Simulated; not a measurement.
{"formula": "HfNi2ZnAl4", "space_group": "I4/mmm", "property": "plasma frequency and Fermi velocity", "method": {"name": "r²SCAN", "program": "The DFT code and BoltzTraP2 26.3.1", "known_error": "In our tests on 28 metals, its plasma frequencies missed the measured ones by 13% in the median and were mostly too high, most of all in the magnets Fe and FeSn, at 1.7 and 2.6 times the measured."}, "notes": ["BoltzTraP2 interpolated the bands from 161 irreducible k-points. The sums over the Fermi surface are at 300 K, without spin–orbit coupling. The plasma frequency is Drude's, unscreened. All electrons are taken to have one mean free path λ, which isn't calculated. Correlations that make electrons heavier are left out."], "structure": {"cell": {"a": 3.97, "c": 14.41}, "sites": [["Hf", "2a", 0, 0, 0], ["Ni", "4e", 0, 0, 0.2387], ["Zn", "2b", 0, 0, 0.5], ["Al", "8g", 0, 0.5, 0.146]], "relaxed_in": "r²SCAN", "starting_structure": "a calculated one, made by putting other elements into a structure from the Materials Project or the Crystallography Open Database and relaxing it with the learned potential PET-OMat"}, "values": {"plasma_frequency_eV": 4.63, "rms_fermi_velocity_1e5_m_per_s": 5.59, "resistivity_times_mean_free_path_1e-16_ohm_m2": 13.2, "lowest_plasma_frequency_eV": 3.69, "highest_plasma_frequency_eV": 5.04, "resistivity_times_mean_free_path_along_best_axis_1e-16_ohm_m2": 10.9, "resistivity_times_mean_free_path_along_worst_axis_1e-16_ohm_m2": 22.5}, "ground_state": {"method": "r²SCAN", "program": "dft", "energy_above_hull_meV_per_atom": 41, "magnetic_order": "none"}, "notes_on_the_results": {"notes": ["The plasma frequency is 5.04 eV in the ab plane and 3.69 along c, with a root mean square of 4.63. On their own k-mesh, these sums have 0.37 states per eV and atom at the Fermi level.", "The resistivity times λ is 10.9 × 10⁻¹⁶ Ω m² in the ab plane and 22.5 along c, with a harmonic mean of 13.2."]}, "run_times": {"this_property": ["r²SCAN single point with band energies, 2 runs (8 atoms, 400 k-points): 13 s (bands at 87 k-points) and 17 s (bands at 161 k-points) on 4 vCPUs (AMD EPYC).", "r²SCAN single point with band energies (8 atoms, 400 k-points, bands at 320 k-points): 12 s on 16 vCPUs (AMD EPYC).", "BoltzTraP2, band interpolation and Boltzmann transport, 2 runs (8 atoms, 5 bands): 7 s (87 irreducible k-points) and 8 s (161 irreducible k-points) on 4 vCPUs (AMD EPYC).", "Together these used 6.2 vCPU-minutes."]}}